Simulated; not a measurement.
{"formula": "BaGaF5", "space_group": "P2_12_12_1", "property": "point defect", "of": {"defect": "K on Ba's site"}, "method": {"name": "r²SCAN supercell at one k-point, searched from several starting structures in PBEsol, corrected for its size, and set against HSE06's band edges", "program": "VASP 6.6.1, with our DFT code for the band edges and the permittivity, and pydefect 0.10.1 for the correction", "known_error": "Twenty-four acceptors' levels were 0.26 eV from measured ones on average, and mostly too deep; formation energies were 0.5 eV off for Schottky and Frenkel pairs, nearly all in halides, and a like calculation of neutral oxygen vacancies was 0.8 eV off."}, "notes": ["Charges from +1 to −1 were calculated, in a supercell of 112 atoms whose images lie 11.4 Å apart. There, at one mean-value k-point, away from Γ, VASP relaxed eight defect structures with PBEsol, and then, with r²SCAN, the best at each charge that the defect held. A relaxation stops, often at its first step in the second functional, once it is predicted to gain under 4 meV more in the first or 8 meV in the second, and that gain is counted. One that runs out of steps may have up to 50 meV left. The size correction (after Kumagai and Oba) uses a static permittivity of 8.8 to 9.1 by axis.", "Only the nearest neighbours are listed, so longer bonds may be left out.", "The remaining notes are on the crystal's structure and ground state.", "The gap of a halide in r²SCAN is typically 25 to 35% too narrow, by our tests."], "caution": "Some of these results are doubtful; see the notes after them.", "structure": {"cell": {"a": 4.93, "b": 5.679, "c": 13.933}, "sites": [["Ba", "4a", 0.2243, 0.1561, 0.1586], ["Ga", "4a", 0.1802, 0.1428, 0.4152], ["F", "4a", 0.0158, 0.8619, 0.002], ["F", "4a", 0.0356, 0.8945, 0.4846], ["F", "4a", 0.1189, 0.648, 0.1701], ["F", "4a", 0.1612, 0.0731, 0.8295], ["F", "4a", 0.1905, 0.6018, 0.8447]], "relaxed_in": "r²SCAN", "starting_structure": "a measured one from the Crystallography Open Database"}, "values": {"stable_charges": null, "transition_levels": null, "formation_energy_with_fermi_level_at_valence_band_top_eV": null, "formation_energy_with_fermi_level_in_mid_gap_eV": null}, "ground_state": {"method": "r²SCAN", "program": "our DFT code", "energy_above_hull_meV_per_atom": 0, "magnetic_order": "none"}, "notes_on_the_results": {"notes": ["The band edges are HSE06's, by our DFT code, 8.5 eV apart. Aligned by the mean electrostatic potential, HSE06's valence-band top lies 1.07 eV below r²SCAN's, and its conduction-band bottom 0.39 eV above r²SCAN's, whose gap is 7.08 eV with the supercell's settings. Unless it is said below, a deep level stays put while those edges move, so its depth changes by that edge's shift.", "The defect's levels aren't settled, since at a charge of +1 a run didn't finish or didn't settle.", "The study goes on without counting those runs of the defect, so none of the numbers below is settled. That leaves no calculated state at a charge of +1, though one there may be stable. It may lie far lower, so any formation energy below may be far too high, and any charge beyond those that were calculated is a guess. As the Fermi level rises through the gap, the defect's charge goes from 0 to −1. (0/−1) lies 2.59 eV above the valence-band top and 5.95 eV below the conduction-band bottom: its hole traps itself on a pair of F that were 3.07 Å apart. That comes from the closed shell's own orbital, counted from the band edge, which avoids the self-interaction that spreads such a carrier. This level moves with that edge, so HSE06's shift is no part of its depth.", "At a charge of −1, it has 12 F at 2.67 to 3.23 Å, where Ba had 12 F at 2.65 to 3.18 Å. At a charge of 0 the defect has the trapped hole. It is shared by two F, which close from 3.07 to 1.98 Å and hold 52% and 42% of its orbital.", "Formation energy, not settled: −0.86 eV with the Fermi level in mid-gap (0.82 eV at the valence-band top and −5.13 eV at the conduction-band bottom), under the conditions of growth that favour the defect most, with chemical potentials, counted from the elements at 0 K, of −5.46 eV for K and −10.91 eV for Ba, in equilibrium with F₂ gas at 1000 K and 1 bar and solid KGaF₄ from the Materials Project. Where the energy is below zero, the defect would form until it had moved the Fermi level.", "At a charge of 0 the defect can capture an electron from the conduction-band bottom, which frees 5.95 eV. Its luminescence isn't settled, since its levels aren't, so these numbers are only for information. The atoms then move, by 7.2 amu^½ Å in mass-weighted distance, and give 2.88 eV to phonons, so the emission peaks at 3.07 eV. Of that relaxation, 0.52 eV is the correction for the cell's size, mostly for the ions' polarisation beyond it. The motion and its forces are only those within the cell. By the forces that set off that motion, the phonons' mean energy is 52 meV, and so the Huang–Rhys factor is 55. That makes the band 0.91 eV wide at half its height in the cold, and 1.04 eV at 300 K. The two states' parabolas cross 0.82 eV up, which is the classical barrier to capture without light. Any error in HSE06's gap passes into these energies.", "At a charge of +1 at least one starting structure didn't settle, or rearranged the whole cell, and is left out.", "The remaining notes are on the crystal's structure and ground state.", "Learned potentials relaxed some other structures of this formula and put them higher, and DFT didn't calculate them, so one may still be lower."]}, "run_times": {"this_property": ["Our DFT code, r²SCAN single point (28 atoms, 24 k-points): 24 s on 4 vCPUs (AMD EPYC).", "Our DFT code, HSE06 single point with band energies (28 atoms, 18 k-points, bands at 1 k-point): 2.1 min on 16 vCPUs (AMD EPYC).", "Our DFT code, r²SCAN single point with band energies (28 atoms, 64 k-points, bands at 4 k-points): 36 s on 4 vCPUs (AMD EPYC).", "Our DFT code, r²SCAN DFPT Γ-point phonons, permittivity and Born charges with their ground state (28 atoms, 24 k-points, further k-points of its own for the field's response): 1.9 min on 16 vCPUs (AMD EPYC).", "pydefect, finite-size charge corrections, 15 runs: 1 to 3 s each on 4 vCPUs (AMD EPYC), summing to 35 s.", "Its runs, timed or not, include those on the perfect crystal, and any on an element, but not those behind its hull of competing phases."]}}